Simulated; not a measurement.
{"formula": "Sr2CrCl6", "space_group": "P2_1/c", "property": "Bader charges", "method": {"name": "r²SCAN+U+rVV10 (U = 1 eV on Cr), with Bader's analysis of the density", "program": "our DFT code", "known_error": "In our tests on over 100 crystals, our DFT code's and VASP's mean charges of an element differed by 0.01 e in the median, and by about 0.3 e at most, in perchlorates, where our DFT code's match a calculation with all the electrons."}, "notes": ["Sites are numbered by element in the order of the structure's list, and are given only where an element's atoms differ by 0.05 e or more.", "A Bader charge is not an oxidation state: in a salt it's usually smaller, and in an alloy it also counts how the atoms share the space.", "Our own script averages the atoms' charges, and gives any maximum of the density on a bond between two like atoms of a non-metal or metalloid to those atoms.", "The remaining notes are on the crystal's structure and ground state.", "In our tests on five chlorides and bromides, the gap in r²SCAN with a U was up to 1.5 eV too narrow.", "r²SCAN+U+rVV10 can choose the wrong magnetic order, or give one to a crystal that really has none."], "caution": "The crystal's structure or ground state is in some doubt; see the notes after the results.", "values": {"mean_charges_e": {"Sr": 1.65, "Cr": 1.37, "Cl": -0.78}, "charges_of_unlike_sites_e": {"Cl1": -0.75, "Cl2": -0.81, "Cl3": -0.77}, "mean_basin_volumes_Å3": {"Sr": 18.2, "Cr": 11.2, "Cl": 29.4}}, "structure": {"cell": {"a": 6.33, "b": 7.773, "c": 10.987, "beta": 123.94}, "sites": [["Sr", "4e", 0.2857, 0.1145, 0.7409], ["Cr", "2a", 0, 0, 0], ["Cl", "4e", 0.1393, 0.0282, 0.25], ["Cl", "4e", 0.2223, 0.6831, 0.0583], ["Cl", "4e", 0.3736, 0.1573, 0.0516]], "relaxed_in": "r²SCAN+U+rVV10 (U = 1 eV on Cr)", "starting_structure": "a calculated one from the Alexandria database"}, "ground_state": {"method": "r²SCAN+U+rVV10", "program": "our DFT code", "energy_above_hull_meV_per_atom": 1, "magnetic_order": "ferromagnetic", "kind_of_order_is_decided_in_this_method": false}, "notes_on_the_results": {"notes": ["The remaining notes are on the crystal's structure and ground state.", "The magnetic order is undecided, since the lowest states are too close to rank with confidence.", "The gap depends on the order: in r²SCAN+U+rVV10 and on the same k-points, another state, with opposed spins and no net moment, has a gap that is 0.05 eV wider."]}, "run_times": {"this_property": ["Our DFT code, r²SCAN+U+rVV10 single point with Bader charges (18 atoms, 80 k-points, spin-polarised): 49 s on 16 vCPUs (Intel Xeon)."]}}